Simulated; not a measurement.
{"material": "amorphous Hf₃₄Al₃₃Zr₃₃ oxide", "family": "amorphous high-κ oxides", "design": {"base": "Al", "second": "Zr", "second_percent": 33, "third": "Hf", "third_percent": 34, "fourth": null, "fourth_percent": 0, "nitrogen": 0}, "nominal_atomic_percent": {"Al": 11.64, "Hf": 11.99, "O": 64.73, "Zr": 11.64}, "method": "One cell of this glass, which learned potentials quenched from the melt and DFT then relaxed. One cell's values scatter about the glass's. Springs kept the hot anions from pairing. So fast a quench leaves more disorder than a real glass has, and the composition may really crystallise or unmix. VASP then calculated the cells in r²SCAN+rVV10 at one k-point, without spin. A cell counts as relaxed if no force is over 0.15 eV/Å. A learned potential proposes how the ions follow a strain or a field, and directions in which it slides are pinned. That can leave one cell's modulus a fifth too high. The moduli are Voigt's averages, an upper bound. Neighbours are counted within 1.32 times the cation's usual distance to its three nearest anions, and their means are over the cations. The mean bond length averages each kind of bond's median. The formation energy is from the elements' crystals and molecules, whose runs had their own cutoff and k-meshes, with no correction. The electrons' responses are plain r²SCAN's. The spectrum is of independent electrons on a finer mesh, with the empty bands raised by HSE06's shift. Tauc's line is fitted where α is 30,000 to 200,000 per cm, and no gap is given where it ends well below the cells' lowest transitions. The index is at 633 nm, from ε∞ in a finite field, with that spectrum's dispersion.", "check_against_measurements": {"summary": "Against measurements on dense films and bulk glasses of oxides and oxynitrides, this method's mean error, and its root-mean-square error in a change, were: density 1% low and 5% (45 cases); Young's modulus 18% low and 21% (29 cases); index 1% high and 3% (34 cases); dielectric constant κ 3% low and 37% (76 cases); Tauc gap 13% low and 23% (31 cases, and 1 with no value). Over amorphous materials of all sorts, they were 1% high and 2% for 50 bond lengths, and 1% high and 13% for 53 coordination numbers. No formation energy or thermal conductivity was compared.", "properties": {"density": {"bar": "met", "least_change_taken_as_resolved": "12%"}, "Young's modulus": {"bar": "missed, with an error in a change of 21% (23% among films), against a bar of 11% and 64% for predicting no change", "least_change_taken_as_resolved": "26%"}, "refractive index": {"bar": "missed, with an error in a change of 4.1% among films, against a bar of 3.5% and 19% for predicting no change", "least_change_taken_as_resolved": "7%"}, "dielectric constant κ": {"bar": "missed, with an error in a change of 37% (45% among films), against a bar of 15% and 90% for predicting no change", "least_change_taken_as_resolved": "57%"}, "Tauc gap": {"bar": "missed, with an error in a change of 23%, against a bar of 9% and 39% for predicting no change", "least_change_taken_as_resolved": "26%"}, "mean bond length": {"bar": "missed, with an error in a change of 2.7% among films, against a bar of 2% and 22% for predicting no change", "least_change_taken_as_resolved": "4%"}, "mean coordination number": {"bar": "missed, with an error in a change of 13% (15% among films), against a bar of 10% and 69% for predicting no change", "least_change_taken_as_resolved": "17%"}}}, "known_limit": "In the comparison with measurements, five of nine films with much La or Zr had a calculated κ of 1.6 to 1.8 times the measured one, though two of LaLuO₃ had a third too little. So a rise in κ that comes from adding either may not be real.", "atoms_in_the_cell": {"Al": 12, "Hf": 12, "O": 66, "Zr": 12}, "density_g_per_cm3": 6.348, "youngs_modulus_gpa": 150.11, "mean_coordination": 6.0, "mean_bond_length_angstrom": 2.046, "formation_energy_ev_per_atom": -3.548, "static_dielectric_constant": 16.629, "refractive_index": 2.018, "tauc_gap_ev": 5.494, "bulk_modulus_gpa": 135.489, "shear_modulus_gpa": 57.061, "electronic_dielectric_constant": 3.958, "hse06_gap_between_levels_at_gamma_ev": 5.391, "failures": [], "structure_from_the_learned_potential": {"cubic_cell_side_angstrom": 10.664, "positions_angstrom": {"Al": [[8.362, 5.083, 7.532], [9.437, 2.373, 4.015], [5.557, 6.767, 7.239], [10.621, 2.01, 0.732], [9.927, 5.018, 10.41], [8.845, 9.244, 8.898], [7.746, 0.818, 9.849], [4.82, 4.008, 2.102], [6.047, 2.206, 3.947], [10.405, 10.177, 2.853], [4.056, 0.281, 8.898], [7.676, 0.281, 4.249]], "Hf": [[2.934, 5.629, 4.192], [2.007, 3.118, 9.609], [2.802, 5.591, 7.431], [9.861, 5.608, 4.556], [2.412, 6.718, 10.389], [7.928, 7.911, 2.384], [7.787, 8.178, 5.65], [5.387, 2.97, 9.158], [5.746, 8.618, 10.017], [5.305, 10.189, 6.312], [0.647, 0.161, 8.075], [7.729, 2.804, 1.422]], "O": [[9.349, 6.508, 2.689], [4.66, 2.185, 2.515], [8.648, 8.195, 7.527], [1.793, 2.587, 1.0], [6.79, 7.124, 0.872], [8.892, 1.555, 0.276], [7.547, 10.337, 6.112], [3.968, 3.792, 7.912], [10.022, 5.501, 6.666], [6.356, 1.563, 0.212], [10.559, 8.981, 8.965], [9.623, 8.927, 1.843], [2.458, 10.214, 8.888], [2.383, 1.761, 4.73], [2.346, 4.292, 5.758], [5.209, 3.237, 5.152], [6.498, 3.707, 2.919], [6.92, 1.716, 8.49], [2.88, 4.837, 10.166], [7.096, 1.149, 2.659], [4.256, 7.534, 0.198], [3.257, 0.152, 2.106], [8.378, 4.574, 0.612], [7.831, 2.051, 4.917], [0.646, 0.635, 1.857], [1.012, 6.015, 3.681], [4.12, 6.753, 8.277], [6.675, 4.429, 8.535], [3.447, 9.985, 5.797], [1.815, 2.006, 7.627], [10.549, 3.53, 4.743], [7.153, 6.055, 6.523], [5.827, 9.131, 1.959], [3.733, 1.877, 9.815], [4.559, 5.819, 5.829], [6.491, 7.167, 8.878], [3.138, 4.013, 2.936], [8.182, 4.609, 4.597], [10.287, 1.362, 6.624], [8.907, 5.752, 9.127], [0.388, 6.204, 0.419], [7.57, 9.657, 10.094], [2.636, 6.666, 1.882], [8.924, 3.397, 7.358], [1.589, 8.616, 0.623], [0.773, 9.349, 6.573], [0.006, 3.467, 10.244], [9.527, 0.574, 3.932], [9.032, 0.314, 8.534], [4.589, 1.237, 7.396], [5.817, 8.249, 6.246], [1.252, 4.4, 8.165], [0.748, 1.025, 9.973], [6.933, 7.007, 3.961], [5.591, 4.13, 0.379], [4.408, 10.231, 10.596], [5.718, 0.53, 4.559], [1.918, 6.921, 6.018], [5.284, 9.712, 8.364], [9.668, 7.517, 5.266], [4.921, 5.637, 2.972], [7.864, 9.255, 3.878], [0.965, 9.048, 3.49], [3.546, 7.709, 3.984], [1.514, 6.883, 8.57], [9.537, 2.803, 2.314]], "Zr": [[0.047, 7.566, 7.327], [8.302, 1.509, 6.96], [5.274, 0.388, 1.634], [2.537, 1.997, 2.777], [2.136, 8.756, 5.117], [6.299, 5.171, 4.661], [2.115, 10.449, 0.355], [6.986, 5.599, 10.168], [0.554, 7.358, 2.115], [4.527, 7.481, 2.239], [0.319, 3.353, 6.729], [3.518, 2.543, 6.189]]}}, "structure_relaxed_by_dft": {"cubic_cell_side_angstrom": 10.649, "positions_angstrom": {"Al": [[8.346, 5.074, 7.508], [9.417, 2.375, 3.999], [5.528, 6.764, 7.239], [10.597, 2.008, 0.731], [9.92, 5.014, 10.386], [8.846, 9.223, 8.908], [7.74, 0.812, 9.83], [4.807, 4.008, 2.094], [6.036, 2.21, 3.94], [10.396, 10.16, 2.851], [4.062, 0.272, 8.89], [7.659, 0.281, 4.237]], "Hf": [[2.911, 5.622, 4.185], [2.008, 3.109, 9.596], [2.791, 5.581, 7.425], [9.84, 5.597, 4.537], [2.436, 6.72, 10.365], [7.92, 7.91, 2.371], [7.773, 8.162, 5.644], [5.388, 2.946, 9.124], [5.748, 8.597, 10.015], [5.315, 10.178, 6.315], [0.646, 0.154, 8.059], [7.706, 2.81, 1.403]], "O": [[9.336, 6.503, 2.692], [4.647, 2.192, 2.505], [8.633, 8.194, 7.523], [1.797, 2.58, 0.992], [6.837, 7.145, 0.82], [8.877, 1.555, 0.273], [7.535, 10.321, 6.092], [3.945, 3.786, 7.907], [10.007, 5.49, 6.651], [6.344, 1.567, 0.196], [10.558, 8.962, 8.966], [9.614, 8.921, 1.831], [2.46, 10.198, 8.87], [2.358, 1.755, 4.731], [2.326, 4.279, 5.755], [5.189, 3.237, 5.142], [6.485, 3.706, 2.911], [6.929, 1.707, 8.468], [2.882, 4.83, 10.159], [7.083, 1.158, 2.648], [4.281, 7.501, 0.232], [3.26, 0.152, 2.108], [8.374, 4.579, 0.608], [7.815, 2.05, 4.902], [0.649, 0.632, 1.85], [1.005, 5.995, 3.674], [4.083, 6.778, 8.289], [6.665, 4.417, 8.503], [3.453, 9.989, 5.802], [1.824, 2.0, 7.618], [10.531, 3.526, 4.721], [7.138, 6.059, 6.513], [5.832, 9.115, 1.952], [3.736, 1.863, 9.808], [4.544, 5.809, 5.855], [6.461, 7.146, 8.848], [3.123, 4.006, 2.934], [8.16, 4.598, 4.614], [10.285, 1.357, 6.608], [8.895, 5.747, 9.103], [0.398, 6.192, 0.412], [7.563, 9.645, 10.089], [2.636, 6.658, 1.899], [8.91, 3.39, 7.331], [1.611, 8.595, 0.624], [0.769, 9.334, 6.572], [0.008, 3.461, 10.23], [9.509, 0.575, 3.921], [9.031, 0.306, 8.522], [4.601, 1.249, 7.404], [5.797, 8.238, 6.236], [1.24, 4.388, 8.16], [0.746, 1.024, 9.954], [6.91, 6.995, 3.932], [5.592, 4.122, 0.375], [4.397, 10.193, 10.581], [5.706, 0.535, 4.544], [1.905, 6.908, 6.008], [5.302, 9.708, 8.356], [9.65, 7.504, 5.26], [4.9, 5.624, 2.981], [7.848, 9.242, 3.87], [0.961, 9.029, 3.49], [3.533, 7.69, 4.01], [1.494, 6.855, 8.565], [9.523, 2.802, 2.298]], "Zr": [[0.034, 7.541, 7.322], [8.302, 1.503, 6.942], [5.266, 0.388, 1.635], [2.521, 2.001, 2.776], [2.129, 8.759, 5.126], [6.278, 5.167, 4.666], [2.117, 10.435, 0.346], [6.972, 5.586, 10.145], [0.556, 7.338, 2.102], [4.522, 7.483, 2.273], [0.325, 3.354, 6.707], [3.499, 2.533, 6.187]]}}, "run_times": ["melt and quench on the learned potential PET-MAD-S 1.6 (with VASP's single points, to correct its pressure), 6 runs (102 atoms): 4,787 to 9,029 s each on 4 vCPUs (AMD EPYC, Intel Xeon).", "r²SCAN+rVV10 relaxation in VASP, 6 runs (102 atoms): 215 to 528 s each on 16 vCPUs (AMD EPYC, Intel Xeon).", "r²SCAN response to a field in VASP, 4 runs (102 atoms): 1,371 to 1,970 s each on 16 vCPUs (AMD EPYC, Intel Xeon).", "r²SCAN+rVV10 force constants in VASP, 4 runs (102 atoms): 495 to 861 s each on 16 vCPUs (AMD EPYC, Intel Xeon).", "r²SCAN+rVV10 elastic constants in VASP, 6 runs (102 atoms): 801 to 1,817 s each on 16 vCPUs (AMD EPYC, Intel Xeon).", "HSE06 levels in VASP, 4 runs (102 atoms): 191 to 322 s each on 16 vCPUs (AMD EPYC, Intel Xeon).", "r²SCAN optical spectrum in VASP, 4 runs (102 atoms): 459 to 822 s each on 16 vCPUs (AMD EPYC, Intel Xeon)."]}